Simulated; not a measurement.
{"property": "adsorption energy", "adsorbate": "Pt(MeCp)Me3", "adsorbate_name": "trimethyl(methylcyclopentadienyl)platinum", "adsorbate_formula": "C9H16Pt", "surface": "bare NiSi(010), in the setting Pnma, whose b is the shortest axis", "series": ["Adsorption of Pt(MeCp)Me3 on bare silicides and aluminides, changing the compound"], "definition": "The energy of the slab with one adsorbate, less those of the relaxed clean slab and the free adsorbate, so that a negative one means binding. It has no zero-point, thermal or spin–orbit term.", "method": "Plane-wave PAW DFT, with a dipole correction and Gaussian smearing of 0.2 eV, extrapolated to none. r²SCAN+rVV10 relaxed the slabs at a cutoff of 570 eV with a shifted 2×2 mesh, and their energies are single points with a shifted 3×3 mesh. rev-vdW-DF2 and vdW-DF2 each relaxed the lowest structure and its references again, with no search of its own (so a looser form may be lower in it) and with the slab scaled to its own lattice, at 510 eV (570 for vdW-DF2). The free adsorbate is in a box, at Γ with 0.01 eV of smearing, relaxed from a conformer that the learned potential OrbMol chose. The DFT code's cutoffs are the middle of a smooth edge, and its single points have its search for lower electronic states. The slab's runs have no spin.", "slab": "The slab was cut from the bulk crystal, with 5 atomic layers. The lowest 2 are held at the bulk's places. Its cell has 40 Ni and 40 Si, and one adsorbate on one side, which is 0.89 per nm².", "search": "The learned potential PET-MAD with D3 and another learned potential proposed poses from 240 starts and 48 further moves. DFT took a few steps in 17 trials, and went on to relax 4. The search was for the whole molecule, and didn't look for its reactions, whose products may lie much lower. A further search with PET-MAD, from 80 more starts, let the molecule's ligands slip on its metal, and DFT's trials include its best whole poses. Starts were put in contact, so a barrier may lie between the gas and a structure here.", "known_errors": "This sort of face wasn't checked against measurements. On others r²SCAN+rVV10 mostly bound small adsorbates too strongly, with mean errors of 23% for atoms, radicals and CO on bare metals, 31% for other molecules there and 41% on bare conducting compounds. Against the RPA on its own structures, on Cu, Ru, Mo and TiN, r²SCAN+rVV10 bound molecules more strongly by 0.42 eV on average (44%, in 38 cases), and atoms and radicals by 0.45 eV (12%, in 17). rev-vdW-DF2 did so by 21% and 13%. In 70 random cases, two searches that were at least as thorough as this one differed by over 0.05 eV in five (by up to 1.2 eV, or about 50%), and in a sixth only one of them found a minimum with the molecule whole. So a lower structure is missed in a few per cent or more. In 25 cases, 1.3 to 2 times the area moved the energy by 0.02 eV on average (1%), and 0.19 at most. On ten metallic faces two more held layers moved CO's and O's energies by 0.06 eV on average (2%), and by 0.13 at most.", "notes": ["A ligand has slipped or loosened, so that 4 of the molecule's 8 Pt–C bonds are still near a normal length.", "This five-layer slab takes a (1×2) distortion of up to 0.5 Å, which is calculated and not a measured one, and an adsorbate can change it.", "The energies here count from a higher, metastable form."], "doubts": ["Some of these results are doubtful; see the notes after them."], "adsorption_energy_eV": {"r²SCAN+rVV10": -1.73, "rev-vdW-DF2": -1.42, "vdW-DF2": -0.9}, "agreement": "The 3 functionals agree on the sign. They span 0.83 eV, or 48% of r²SCAN+rVV10's value.", "lower_product_from_another_start": {"about": "So in r²SCAN+rVV10 the whole adsorbate is at best metastable. The barrier to this wasn't calculated and may be high, and other products may lie lower.", "binding": "It is split into C2H6Pt (bonded to the surface's Ni and Si), C6H7 (bonded to the surface's Ni and Si) and CH3 (bonded to the surface's Si). Within the adsorbate 6 Pt–C bonds opened.", "energy_from_the_same_zero_eV": {"r²SCAN+rVV10": -5.06, "rev-vdW-DF2": null, "vdW-DF2": -3.22}, "why_null": {"rev-vdW-DF2": "In that functional the slab distorted far from the adsorbate, so its energy isn't that of binding alone."}}, "in_r²SCAN+rVV10": {"geometry": {"about": "A bond here is a distance within 0.4 Å of the sum of two covalent radii, or 0.3 Å with H.", "binding": "Its Pt is bonded to 1 Si of the surface; 1 of its C is bonded to 1 Si of the surface. Within the adsorbate 3 Pt–C bonds opened.", "bonds_to_the_surface": {"adsorbate Pt (which had bonds to 8 C) to surface Si": {"ang": [2.47], "bond_index_ICOBI": [0.42]}, "adsorbate C (which had bonds to 2 C, 1 H and 1 Pt) to surface Si": {"ang": [1.97], "bond_index_ICOBI": [0.63]}}, "height_of_its_lowest_C_over_the_outermost_Ni_and_Si_ang": 1.95, "its_most_changed_bonds_free_and_adsorbed_ang": {"Pt–C": [[2.349, 4.288], [2.332, 3.993], [2.327, 3.436], [2.328, 2.852]], "C–C": [[1.413, 1.489], [1.431, 1.382], [1.421, 1.377], [1.434, 1.462]], "C–H": [[1.079, 1.108], [1.079, 1.097], [1.079, 1.083], [1.079, 1.083]]}, "largest_move_in_the_slab_but_for_H_ang": {"Si": 0.21}, "shortest_distance_to_its_periodic_images_ang": 3.69}, "parts_of_the_energy_eV": {"straining_the_slab": 0.15, "straining_the_adsorbate": 2.78, "between_its_periodic_images_without_the_slab": -0.03, "joining_the_two_in_those_shapes": -4.63}, "rVV10's_term_within_the_whole_eV": -0.77, "bader_charges_e": {"net_on_the_adsorbate's_atoms": -0.54, "at_its_closest_bonds_before_and_after": {"adsorbate Pt (which had bonds to 8 C)": [0.55, 0.27], "adsorbate C (which had bonds to 2 C, 1 H and 1 Pt)": [-0.1, -0.58], "surface Si": [0.27, 0.32]}}, "dipole_of_the_free_adsorbate_debye": 1.8, "work_function_clean_and_covered_eV": [4.81, 4.1], "other_relaxed_structures": [{"binding": "2 of its C are each bonded to 1 Si of the surface.", "closest_bonds": ["adsorbate C (which had bonds to 2 C, 1 H and 1 Pt) to surface Si, 1.95 Å", "adsorbate C (which had bonds to 2 C, 1 H and 1 Pt) to surface Si, 1.97 Å"], "energy_from_the_same_zero_eV": -1.28}], "structure": {"about": "In Å, from the slab's nearest atom, with z along the outward normal.", "cell_ang": [[10.179, 0.0, 0.0], [0.0, 11.095, 0.0], [0.0, 0.0, 28.0]], "adsorbate": ["Pt 2.62 2.09 2.57", "C 1.39 -1.09 2.97", "C 0.00 -1.23 3.24", "C -0.63 -2.36 3.98", "C -0.66 -0.19 2.62", "C 0.29 0.61 1.85", "C 1.62 0.04 2.21", "H 2.15 -1.80 3.28", "H -1.69 -2.20 4.13", "H -0.15 -2.51 4.95", "H -0.51 -3.29 3.41", "H -1.72 0.02 2.67", "H 0.14 1.69 1.78", "H 2.54 0.13 1.59", "C 2.53 1.58 4.62", "H 1.48 1.39 4.88", "H 2.92 2.38 5.25", "H 3.10 0.67 4.79", "C 2.56 4.07 3.11", "H 1.49 4.31 3.08", "H 3.10 4.70 2.40", "H 2.95 4.20 4.11", "C 4.63 2.41 2.73", "H 4.95 3.24 2.11", "H 4.88 2.59 3.78", "H 5.08 1.47 2.38"], "nearest_atoms_of_the_slab": ["Si 0.00 0.00 0.00", "Si 2.57 2.64 0.16", "Ni 3.40 -1.52 -0.11", "Ni 5.94 4.07 -0.11", "Ni 3.44 4.91 -0.17", "Si 5.11 -0.10 -0.10", "Ni -1.67 -1.53 -0.07", "Ni 0.88 4.12 -0.09", "Si 1.88 -0.60 -1.49", "Ni 3.52 1.00 -1.45", "Ni 1.01 1.61 -1.47", "Si -2.52 2.65 -0.06", "Ni 0.88 -2.27 -0.21", "Si 4.38 3.20 -1.46", "Si 5.27 6.31 -0.11", "Si 2.69 7.35 -0.14", "Ni -1.56 1.01 -1.43", "Si -0.61 3.22 -1.51", "Si 0.16 -4.75 -0.09"]}}, "as_the_other_functionals_relaxed_it": {"rev-vdW-DF2": {"lattice_longer_by_percent": 0.9, "binding": "Its Pt is bonded to 1 Si of the surface; 1 of its C is bonded to 1 Si of the surface. Within the adsorbate 3 Pt–C bonds opened. Within the slab 4 Ni–Si bonds formed.", "bond_from_its_Pt_to_Si_ang": 2.49, "clean_slab's_largest_move_from_r²SCAN+rVV10's_scaled_one_ang": 0.5}, "vdW-DF2": {"lattice_longer_by_percent": 4.0, "binding": "Its Pt is bonded to 1 Si of the surface; 1 of its C is bonded to 1 Si of the surface. Within the adsorbate 4 Pt–C bonds opened.", "bond_from_its_Pt_to_Si_ang": 2.59, "clean_slab's_largest_move_from_r²SCAN+rVV10's_scaled_one_ang": 0.5}}, "orbital_levels_from_the_vacuum_eV": {"about": "An empty level within 1.2 eV of the vacuum is left out.", "r²SCAN+rVV10": {"free_adsorbate": {"highest_filled": -5.28}}}, "notes_on_the_results": {"doubts": ["In rev-vdW-DF2 an atom of the slab far from the adsorbate moved by 0.4 Å, so that value may depend on the size of the cell, and compare two forms of the slab.", "It counts as whole, but has 4 Pt–C bonds stretched by over 18%, and so has gone part of the way to a reaction."]}, "runs_below": "They are those on the slab with its adsorbate, and any that ran out of memory. The references' had like inputs, and are left out with their warnings. The first steps were stopped after six on purpose, which the DFT code can call a failure.", "run_times": ["relaxations with a learned potential, and not DFT (106 atoms): 45 s on one shared H100.", "search for poses with the learned potential PET-MAD-S 1.6.0 and D3, 2 runs (106 atoms): 1,660 to 1,868 s each on 16 vCPUs (AMD EPYC).", "r²SCAN+rVV10 first steps from several poses in the DFT code, 5 runs (106 atoms): 838 to 2,478 s each on 8 vCPUs (Intel Xeon).", "r²SCAN+rVV10 relaxation, 4 runs (106 atoms): 529 to 2,290 s each on 8 vCPUs (AMD EPYC, Intel Xeon).", "run in the DFT code that needed more memory: 935 s on 8 vCPUs (Intel Xeon).", "r²SCAN+rVV10 single point (106 atoms): 399 s on 16 vCPUs (AMD EPYC).", "r²SCAN+rVV10 single point, 2 runs (106 atoms): 385 to 2,059 s each on 8 vCPUs (AMD EPYC, Intel Xeon).", "rev-vdW-DF2 relaxation, 2 runs (106 atoms): 213 to 593 s each on 8 vCPUs (AMD EPYC).", "rev-vdW-DF2 single point, 2 runs (106 atoms): 119 to 167 s each on 8 vCPUs (AMD EPYC, Intel Xeon).", "vdW-DF2 relaxation, 2 runs (106 atoms): 407 to 444 s each on 8 vCPUs (AMD EPYC).", "vdW-DF2 single point, 2 runs (106 atoms): 112 to 143 s each on 8 vCPUs (AMD EPYC)."]}